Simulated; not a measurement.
{"formula": "MgTi2O5", "space_group": "Cmcm", "property": "a first look at the mean thermal expansion and, from orthorhombic up, each axis's", "method": {"name": "quasi-harmonic phonons in a learned potential, starting from the crystal as relaxed in r²SCAN", "program": "the learned potential PET-OMat", "settings": {"potential": "PET-OMat"}, "run_in": "PET-OMat", "by_quantity": ["bulk modulus: PET-OMat, Reuss's bound at 300 K, on a structure that the potential relaxed and DFT didn't", "Grüneisen parameter: PET-OMat, quasi-harmonic to first order, on a structure that the potential relaxed and DFT didn't, at 300 K", "heat capacity: PET-OMat, quasi-harmonic to first order, at constant pressure, on a structure that the potential relaxed and DFT didn't, at 300 K", "linear thermal expansion: PET-OMat, quasi-harmonic to first order, on a structure that the potential relaxed and DFT didn't, at 300 K; a mean over directions", "mean linear thermal expansion: PET-OMat, quasi-harmonic to first order, on a structure that the potential relaxed and DFT didn't; a mean over directions"], "in_general": "The potential, not DFT, relaxes the crystal, whose phonons are calculated with it pulled and pushed. Grüneisen's relation gives the expansion, at the volume of 0 K. A potential's phonons can change erratically with strain. Which axis expands most is often wrong. The potential gives the forces and stresses. Our own scripts relax the crystal and take its compliance and force constants by finite differences, phonopy interpolates those, and the scripts sum over the modes.", "caveats": ["This first-order formula was chosen here over the full quasi-harmonic one because it matched measured expansions better, and this crystal may have been among those compared.", "Real samples have Mg and Ti partly exchanged. This is the fully ordered structure."]}, "caution": "Some of these results are doubtful; see the notes after them.", "structure": {"cell": {"a": 3.728, "b": 9.724, "c": 10.015}, "sites": [["Mg", "4c", 0, 0.196, 0.25], ["Ti", "8f", 0, 0.1328, 0.5672], ["O", "4c", 0, 0.7833, 0.25], ["O", "8f", 0, 0.0465, 0.113], ["O", "8f", 0, 0.3137, 0.0623]], "relaxed_in": "r²SCAN", "starting_structure": "a calculated one from the Materials Project"}, "values": {"mean_linear_thermal_expansion_at_300_K_by_a_learned_potential_in_10⁻⁶/K": 8.9, "mean_linear_thermal_expansion_from_300_to_1000_K_by_a_learned_potential_in_10⁻⁶/K": 10.7, "mean_Grüneisen_parameter_at_300_K_by_a_learned_potential": 1.56, "thermal_pressure_coefficient_at_300_K_by_a_learned_potential_in_MPa/K": 4.13, "Reuss_bulk_modulus_at_300_K_by_a_learned_potential_in_GPa": "151.6 (and 159.2 at 0 K without vibrations)", "heat_capacity_at_constant_pressure_at_300_K_by_a_learned_potential_in_J/(K·mol_of_atoms)": 19.1, "thermal_expansion_along_a_at_300_K_by_a_learned_potential_in_10⁻⁶/K": 2.2, "thermal_expansion_along_b_at_300_K_by_a_learned_potential_in_10⁻⁶/K": 12.2, "thermal_expansion_along_c_at_300_K_by_a_learned_potential_in_10⁻⁶/K": 12.4}, "notes_on_the_results": {"notes": ["Thermal expansion, quasi-harmonic to first order, in the learned potential PET-OMat, which learned PBE. The potential itself relaxed the crystal, to 11.69 Å³ per atom, and every value here is for that structure, which DFT didn't relax. The phonons are on a dense mesh, with the crystal pulled and pushed a little. The axes are those of its cell in Cmcm, with a = 3.76, b = 9.82 and c = 10.14 Å. The values along them are very unsure: the length of our pulls alone can part two equivalent directions by 10 × 10⁻⁶/K, as it did when hcp Zr was treated as orthorhombic. It leaves out electrons, spins, defects, melting and other changes of phase, and any anharmonicity beyond the modes' shift with strain.", "At 300 K the mean linear coefficient is 8.9 × 10⁻⁶/K: 2.2 along a, 12.2 along b and 12.4 along c. The mean coefficient is 3.1 at 100 K, 7.0 at 200 K, 9.9 at 400 K, 10.5 at 500 K, 11.0 at 700 K, 11.3 at 1000 K and 11.4 at 1300 K, and averages 10.7 from 300 to 1000 K. The modes and the stiffness are kept as at 0 K, so a real crystal's coefficient usually rises further when hot.", "At 300 K the coefficient is the mean Grüneisen parameter, 1.56, times the heat capacity, 2.66 J/(K cm³), over three times the bulk modulus, 154.1 GPa by Reuss's bound, all at the volume that zero-point motion gives at 0 K. The first two multiply to the thermal pressure coefficient, by which the pressure rises at fixed volume: 4.13 MPa/K.", "The lowest third of the modes, at 186 cm⁻¹ on average and with 47% of their kinetic energy on O, have a Grüneisen parameter of 1.55, and add 3.7 × 10⁻⁶/K to the mean coefficient. For the middle third (351 cm⁻¹, 59% on O) those are 1.65 and 3.3, and for the highest (585 cm⁻¹, 82% on O) 1.42 and 2.0.", "If the cell were held, the thermal pressure would grow by 3.53 along a, 4.51 along b and 4.15 along c, in MPa/K. The compliances that turn that into strain, at the volume of 0 K, are S₁₁ = 5.00, S₂₂ = 5.35, S₃₃ = 5.22, S₁₂ = −2.20, S₁₃ = −1.33 and S₂₃ = −1.01 per TPa.", "Zero-point motion changes the static crystal's volume by +0.89%, and warming to 300 K by a further +0.43%. That takes the bulk modulus from the static crystal's 159.2 GPa to 151.6. The heat capacity at 300 K is 18.9 J/(K·mol of atoms) at constant volume, and 19.1 at constant pressure."], "on_the_method": {"caveats": ["The phonons are on a dense mesh, with the crystal pulled and pushed a little. The axes are those of its cell in Cmcm, with a = 3.76, b = 9.82 and c = 10.14 Å. The values along them are very unsure: the length of our pulls alone can part two equivalent directions by 10 × 10⁻⁶/K, as it did when hcp Zr was treated as orthorhombic. It leaves out electrons, spins, defects, melting and other changes of phase, and any anharmonicity beyond the modes' shift with strain."]}}, "run_times": {"this_calculation": ["The learned potential PET-OMat, relaxation (16 atoms): 11 s on 4 vCPUs (Intel Xeon).", "The learned potential PET-OMat, relaxation, and quasi-harmonic phonons in supercells (16-atom unit cell): 2.7 min on 4 vCPUs (Intel Xeon).", "Together these used 11 vCPU-minutes."]}}